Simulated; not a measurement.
{"formula": "Rb4Ge(P2S6)2", "space_group": "C2/c", "property": "relaxed structure and ground state", "method": {"name": "r²SCAN", "program": "dft", "in_general": "The crystal is relaxed with density functional theory in a plane-wave PAW code, using r²SCAN, a meta-GGA functional, with spin. DFT starts from a learned potential's guess (PET-MAD or PET-OMat) where that lies near the starting structure, and from the starting structure too where the guess goes far. A few collinear magnetic orders are tried wherever a moment survives, and the relaxation keeps the starting symmetry unless such an order lowers it. All this is at 0 K, for perfectly ordered crystals, without zero-point energy, spin–orbit coupling, a Hubbard U or long-range dispersion forces."}, "values": {"volume_Å3_per_atom": 28.48, "density_g_per_cm3": 2.56, "formation_energy_eV_per_atom": -0.809, "cohesive_energy_eV_per_atom": 3.47, "band_gap_eV": 2.55, "least_direct_gap_eV": 2.58, "magnetic_order": "none"}, "structure": {"cell": {"a": 12.494, "b": 8.177, "c": 23.846, "beta": 100.86}, "sites": [["Rb", "8f", 0.0942, 0.0705, 0.1851], ["Rb", "8f", 0.1883, 0.4812, 0.5473], ["Ge", "4e", 0, 0.524, 0.25], ["P", "8f", 0.0922, 0.3015, 0.8717], ["P", "8f", 0.1455, 0.4342, 0.3836], ["S", "8f", 0.0423, 0.3054, 0.4188], ["S", "8f", 0.0648, 0.3432, 0.6821], ["S", "8f", 0.0694, 0.2189, 0.9457], ["S", "8f", 0.1384, 0.3681, 0.2939], ["S", "8f", 0.1854, 0.1765, 0.8279], ["S", "8f", 0.1999, 0.0699, 0.5787]], "relaxed_in": "r²SCAN", "starting_structure": "a measured one from the Crystallography Open Database", "before_relaxation": {"space_group": "C2/c", "cell": {"a": 12.322, "b": 8.046, "c": 23.574, "beta": 100.62}, "sites": [["Rb", "8f", 0.0935, 0.0725, 0.1861], ["Rb", "8f", 0.1882, 0.4802, 0.5482], ["Ge", "4e", 0, 0.5259, 0.25], ["P", "8f", 0.0905, 0.2996, 0.8719], ["P", "8f", 0.146, 0.4361, 0.3837], ["S", "8f", 0.0431, 0.303, 0.4194], ["S", "8f", 0.0674, 0.343, 0.6817], ["S", "8f", 0.0683, 0.2154, 0.9465], ["S", "8f", 0.1393, 0.3682, 0.2941], ["S", "8f", 0.1826, 0.1726, 0.8266], ["S", "8f", 0.1983, 0.0642, 0.5784]]}}, "measured": ["Measured at an unlisted temperature: a = 12.322 Å, b = 8.046 Å, c = 23.574 Å and β = 100.62° (Morris et al., Journal of the American Chemical Society, 2012; COD 4119039). The relaxed volume is 4.2% larger. In the measured cell, the relaxed fractional coordinates put every atom within 0.06 Å of its measured place."], "notes_on_the_results": {"notes": ["Relaxed Rb₄Ge(P₂S₆)₂: space group C2/c, 42 atoms in the primitive cell, 28.48 Å³ per atom, 2.56 g/cm³", "Neighbours: Rb1 has 9 S at 3.28 to 4.00 Å [1 more S at 4.14 Å]. Rb2 has 10 S at 3.44 to 4.06 Å. Ge has 4 S (2 at 2.22 and 2 at 2.24 Å) [GeS₄ tetrahedron, angles 105 to 122°]. P1 and P2 have 3 S at 1.96 to 2.19 Å and 1 P at 2.26 Å. S1 has 1 P at 1.97 Å and 4 Rb (3 at 3.34 to 3.59 and 1 at 4.06 Å). S2 has 1 P at 2.16 Å, 1 Ge at 2.22 Å (P–S–Ge 95°) and 2 Rb at 3.40 and 3.98 Å. S3 and S6 have 1 P at 1.96 to 1.97 Å and 3 Rb at 3.28 to 3.90 Å. S4 has 1 P at 2.19 Å, 1 Ge at 2.24 Å (P–S–Ge 102°) and 3 Rb (1 at 3.52, 1 at 3.68 and 1 at 3.89 Å). S5 has 1 P at 1.99 Å and 4 Rb (2 at 3.48 to 3.50 and 2 at 3.94 to 4.00 Å). The shortest Rb–P distance is 3.86 Å.", "Formation energy: −0.809 eV per atom, from bcc Rb (space group Im-3m), Ge (space group Fd-3m), black P (space group Cmce; measured enthalpies usually start from red P or else from white P, which lies higher) and orthorhombic S₈ (space group Fddd).", "Magnetism: no moments survive from a start with parallel spins.", "Band gap (r²SCAN): 2.55 eV, indirect, from a point near k = (0.45, 0.02, −0.55) to Γ. At their nearest, the two edges' k-points lie 0.25 Å⁻¹ apart. The least direct gap is 2.58 eV, at Γ. Here k is in the reciprocal axes of the conventional cell."]}, "run_times": {"this_calculation": ["The learned potential PET-MAD, first guess at the structure, which DFT may not use (42 atoms): 11 s on 4 vCPUs (Intel Xeon).", "r²SCAN single point, 2 runs (42 atoms): 11 s (9 k-points, spin-polarised) and 73 s (36 k-points) on 16 vCPUs.", "r²SCAN relaxation (42 atoms, 9 k-points, 7 steps): 23 s on 16 vCPUs (AMD EPYC).", "r²SCAN single point with band energies, 3 runs (42 atoms, 9 k-points): from 17 s (bands at 24 k-points) to 44 s (bands at 41 k-points) on 16 vCPUs (AMD EPYC), summing to 86 s.", "Together these used 52 vCPU-minutes."]}}